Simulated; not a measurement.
{"series": "infrared bands: on α-cristobalite SiO₂(101) with 4.9 single silanols per nm²: H₂O replaces one Cl of grafted MoCl₅ after another", "what_changes": "the number of ligands already replaced", "about": "These values are gathered from the members' own records, and the series may have further members that aren't given here. A pair of members is compared in the methods that have both. The methods disagree on it if two put it in opposite orders, each by more than any stated margin, and it's otherwise too close to tell if one is within that margin. Signs are counted likewise. A percentage is null where the mean size is within the margin. Agreement between methods doesn't show that they're right.", "quantities": [{"quantity": "the harmonic wavenumber of the mean O–H stretch of hydrogen-bonded OH on M, after the step, in cm⁻¹", "methods_and_checks": ["Plane-wave PAW DFT on slabs in VASP 6.6.1, with each method's force constants at its own minimum, for the atoms around the named group alone. In the quantity's name, M stands for an added group's central atom, A for one of the face's own atoms other than C, N, O or a chalcogen, and Hal for a halogen. A mean is over r²SCAN+rVV10's modes of that motion, by our code's assignment, whatever their phase or intensity, so neither it nor a highest mode need be where a member's band peaks. The other methods' modes are matched to those. Anharmonicity, which these values lack, lowers a stretch of H by about 4%, or more if it's hydrogen-bonded. Against 27 measured bands of groups on oxides and nitrides, mostly as powders or films, r²SCAN+rVV10's wavenumbers (with anharmonicity for stretches of H, and otherwise harmonic) are a median 1.5% off, or 27 cm⁻¹, with 11 too high. 25 are within 6%, and the worst is 9% off. Of 24 differences of 20 cm⁻¹ or more between like bands, 19 have the right sign, and their median error is 60%. 2 more measured bands couldn't be matched with a calculated one. 1 hadn't finished, and couldn't turn the verdict. That missed our marks, which were a median of 2.5%, nine in ten within 6%, four signs in five, and differences to 50%."], "members": [{"member": "0", "note": "Here it's the mean O–H stretch of hydrogen-bonded OH on Mo.", "r²SCAN+rVV10": 3055.0, "rev-vdW-DF2": 2953.0, "PBEsol": 2578.0}, {"member": "1", "note": "Here it's the mean O–H stretch of hydrogen-bonded OH on Mo.", "r²SCAN+rVV10": 3157.0, "rev-vdW-DF2": 3010.0, "PBEsol": 2653.0}], "agreement": {"margin": 10.0, "all methods": {"on_each_member's_sign": {"agree": 2, "disagree": 0}, "on_each_pair's_order": {"agree": 1, "disagree": 0}}, "rev-vdW-DF2 against r²SCAN+rVV10": {"on_each_member's_sign": {"agree": 2, "disagree": 0}, "on_each_pair's_order": {"agree": 1, "disagree": 0}, "mean_difference": -124.0, "mean_absolute_difference_as_percent_of_the_mean_size": 4.0, "mean_absolute_difference_in_changes_between_members_as_percent_of_their_mean_size": 44.1}, "PBEsol against r²SCAN+rVV10": {"on_each_member's_sign": {"agree": 2, "disagree": 0}, "on_each_pair's_order": {"agree": 1, "disagree": 0}, "mean_difference": -490.0, "mean_absolute_difference_as_percent_of_the_mean_size": 15.8, "mean_absolute_difference_in_changes_between_members_as_percent_of_their_mean_size": 26.5}}}, {"quantity": "the harmonic wavenumber of the highest heavy-atom stretch of Hal on M, after the step, in cm⁻¹", "methods_and_checks": ["Plane-wave PAW DFT on slabs in VASP 6.6.1, with each method's force constants at its own minimum, for the atoms around the named group alone. In the quantity's name, M stands for an added group's central atom, A for one of the face's own atoms other than C, N, O or a chalcogen, and Hal for a halogen. A mean is over r²SCAN+rVV10's modes of that motion, by our code's assignment, whatever their phase or intensity, so neither it nor a highest mode need be where a member's band peaks. The other methods' modes are matched to those. Anharmonicity, which these values lack, lowers a stretch of H by about 4%, or more if it's hydrogen-bonded. Against 27 measured bands of groups on oxides and nitrides, mostly as powders or films, r²SCAN+rVV10's wavenumbers (with anharmonicity for stretches of H, and otherwise harmonic) are a median 1.5% off, or 27 cm⁻¹, with 11 too high. 25 are within 6%, and the worst is 9% off. Of 24 differences of 20 cm⁻¹ or more between like bands, 19 have the right sign, and their median error is 60%. 2 more measured bands couldn't be matched with a calculated one. 1 hadn't finished, and couldn't turn the verdict. That missed our marks, which were a median of 2.5%, nine in ten within 6%, four signs in five, and differences to 50%."], "members": [{"member": "0", "note": "Here it's the highest heavy-atom stretch of Cl on Mo.", "r²SCAN+rVV10": 415.0, "rev-vdW-DF2": 404.0, "PBEsol": 422.0}, {"member": "1", "note": "Here it's the highest heavy-atom stretch of Cl on Mo.", "r²SCAN+rVV10": 408.0, "rev-vdW-DF2": 397.0, "PBEsol": 407.0}], "agreement": {"margin": 10.0, "all methods": {"on_each_member's_sign": {"agree": 2, "disagree": 0}, "on_each_pair's_order": {"agree": 0, "disagree": 0, "too_close_to_tell": 1}}, "rev-vdW-DF2 against r²SCAN+rVV10": {"on_each_member's_sign": {"agree": 2, "disagree": 0}, "on_each_pair's_order": {"agree": 0, "disagree": 0, "too_close_to_tell": 1}, "mean_difference": -11.0, "mean_absolute_difference_as_percent_of_the_mean_size": 2.7, "mean_absolute_difference_in_changes_between_members_as_percent_of_their_mean_size": null}, "PBEsol against r²SCAN+rVV10": {"on_each_member's_sign": {"agree": 2, "disagree": 0}, "on_each_pair's_order": {"agree": 0, "disagree": 0, "too_close_to_tell": 1}, "mean_difference": 3.0, "mean_absolute_difference_as_percent_of_the_mean_size": 1.0, "mean_absolute_difference_in_changes_between_members_as_percent_of_their_mean_size": null}}}]}